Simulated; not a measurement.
{"formula": "Ba2Ca7", "space_group": "P-31m", "property": "magnetic ground state among collinear orders", "method": {"name": "r²SCAN", "program": "dft", "known_error": "On metals with no moment on V to Ni or in an f shell in our tests, it told rightly whether a magnet has a net moment or is an antiferromagnet in 4 of 7, gave moments to 7 of 18 that have no magnetic order, and made weak magnets' moments several times too large. Its competing phases and elements may have used any of our builds. Put on one zero, their energies agreed within 0.13 meV per atom in nine of ten, but about one magnetic run in fifty ended in another state."}, "notes": ["The moments are spins alone, and a site's is that within a sphere whose radius is about 0.4 of its atom's shortest bond.", "A label such as Ca1 counts that element's sites, in the structure's order."], "caution": "Some of these results are doubtful; see the notes after them.", "structure": {"cell": {"a": 7.027, "c": 10.003}, "sites": [["Ba", "2c", "1/3", "2/3", 0], ["Ca", "1a", 0, 0, 0], ["Ca", "6k", 0.3276, 0, 0.3411]], "relaxed_in": "r²SCAN", "starting_structure": "a calculated one from the Alexandria database"}, "values": {"magnetic_order": "antiferromagnetic", "kind_of_order_is_decided_in_this_method": true, "net_moment_μB_per_formula_unit": 0.0}, "ground_state": {"method": "r²SCAN", "program": "dft", "energy_above_hull_meV_per_atom": 33}, "notes_on_the_results": {"notes": ["By their coarse meshes of k-points, the list's energies can be several meV off.", "Spins are parallel out to 8.11 Å, and opposed in all of the Ba–Ba pairs at 10.00 Å and in all of the Ca1–Ca1 pairs at 10.00 Å. The spins form alternating (001) layers, 10.0 Å apart. DFT often gives a metal weak moments that the real one lacks, so this one's may not be real.", "This is the lowest state found from ten collinear starts. The list's distances and energies, per magnetic atom, are from rougher runs with fewer k-points, on the structure relaxed from parallel spins. With the two compared states relaxed and with the full k-points, this state lies 6.6 meV per magnetic atom below parallel spins. The atoms that count as magnetic here are all of the Ba and 1/7 of the Ca."]}}